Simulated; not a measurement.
{"material": "amorphous SiO₂/largely crystalline HfO₂ with an oxide layer of 75% Al and 25% V", "family": "dipole layers between amorphous silica and largely crystalline hafnia", "design": {"dopant": "V", "codopant": "Al", "share": 75}, "added_cations_1e14_per_cm2": {"Al": 5.44, "V": 1.81}, "method": "Learned potentials made this structure. NEP89 quenched the two films, and PET-MAD relaxed them, and then, with every mass set to 25 u, melted the middle of the stack at 5000 K, held it at 3200 K for 4.5 ps, cooled it to 1400 K in 9 ps and then to 100 K, and relaxed it. r²SCAN at 500 eV (PAW, Γ point, dipole correction) then relaxed it for up to 12 steps, towards 0.12 eV/Å. Atoms tagged 0 stayed where the potentials put them, and those tagged 2 moved as one body. The undoped stacks' and crystalline oxides' values were calculated beforehand in the DFT code, with the same PAW files. A threshold shift is the vacuum step of a blank, which is the same stack with a layer of HfO₂, less this stack's.", "check_against_measurements": "This method missed its check: for six elements, differences between mean shifts were 0.32 V off, where 0.25 was allowed and predicting no change gives 0.44. That supports a large change's direction, and not its size. The other quantities are unchecked. Measured with Al alone, in other stacks: +40 mV for each 10¹⁴/cm² (Suarez-Segovia et al., IEEE Electron Device Letters), and +0.12 V for 0.56 nm of its oxide (Zheng et al., IEEE Transactions on Electron Devices, 2022). No measured shift was compared for V.", "limits": "There is no silicon channel, gate metal or fixed charge, and the layer was put at the interface by hand. The potentials have no explicit long-range electrostatics. PET-MAD's energies favour large dipoles more than r²SCAN's do, so it probably exaggerates differences between layers. The slab's free faces can set its gap. The melt's height is fixed by an assumed volume for each oxide, which the added thickness mostly repeats.", "note": "This is one small glass. Its step scatters from glass to glass by 0.6 to 1.2 V, depending on the layer, so only the mean of many is a prediction. A state's shares are as the DFT code divides it among the atoms, and another division would give other shares.", "zero_of_the_shifts": "The blank only adds HfO₂ to HfO₂, which should shift nothing, yet its vacuum step lies 0.26 ± 0.05 V from that of the stack with no layer, for an unknown cause. So the zero of these shifts is unsure by about that much, and those from the blank were mostly more negative than the measured ones.", "threshold_shift_of_all_cells_V": {"mean": 0.284, "standard_error": 0.077, "cells": 127, "mean_from_the_stack_with_no_layer": 0.555}, "r2SCAN": {"vacuum_step_hafnia_less_silica_eV": -2.134, "slab_gap_eV": 3.549, "highest_filled_state_shares": {"Si": 0.03, "O": 0.96, "Hf": 0.0, "V": 0.0, "Al": 0.0}, "lowest_empty_state_shares": {"Si": 0.0, "O": 0.27, "Hf": 0.08, "V": 0.65, "Al": 0.01}, "threshold_shift_V": 0.293, "largest_force_left_eV_per_angstrom": 0.082, "dopants": {"Al": {"effective_coordination_number": 4.2, "oxygen_bond_angstrom": 1.801, "share_of_its_oxygens_on_Si": 0.36, "share_of_its_oxygens_on_Hf": 0.59}, "V": {"effective_coordination_number": 3.58, "oxygen_bond_angstrom": 1.692, "share_of_its_oxygens_on_Si": 0.25, "share_of_its_oxygens_on_Hf": 0.38}}, "Si_O_Si_bridges": 42, "oxygens_on_one_Si": 12, "O_O_bonds": 0}, "structure_from_the_learned_potentials": {"cell_angstrom": [10.5, 10.5, 29.0], "elements": "Si O O O O Si Si O O O Si O Si O O Si Si O Si Si O O O O O O O Si O O Si O O O O O O O Si O Si Si O O Si O Si O O O O Si O O O O Si O O O Si O O Si O O Si O O Si Si Si O O O O Hf O O Hf Hf O O O O O Hf O O O O O Hf O O O Hf O O O O O O Hf O O Hf Hf Hf O O O O O Hf O O Hf Hf Hf O O Hf O O Hf O O O O Hf Hf O O Hf O Hf O Hf Hf O Hf Hf O O O V O O O Al Al V Al O O Al O Al O O Al O O O O", "tags": "1111101001001000110101010100110100111100100110101001001000011110010110111121112112111211121211222122111121221212211111122222212121221122221222221111111111111111111111", "positions_angstrom": [[0.643, 3.951, 10.979], [4.367, 2.778, 12.095], [2.149, 8.551, 11.074], [10.338, 1.189, 15.717], [6.918, 2.614, 13.784], [1.683, 9.349, 5.978], [9.142, 6.92, 9.593], [3.358, 4.165, 8.574], [4.925, 0.256, 5.736], [8.512, 8.328, 10.019], [9.61, 0.079, 6.162], [5.833, 0.377, 8.202], [3.121, 1.997, 11.362], [0.012, 7.313, 8.854], [5.95, 8.423, 5.406], [5.747, 9.278, 8.472], [8.546, 2.366, 10.063], [1.715, 2.789, 11.272], [7.364, 8.308, 6.25], [6.153, 9.563, 16.466], [2.105, 6.207, 7.821], [0.306, 4.623, 12.429], [8.967, 1.576, 5.984], [2.709, 0.516, 11.903], [4.511, 8.769, 7.527], [5.961, 8.94, 10.096], [7.072, 8.589, 7.834], [4.584, 9.181, 5.933], [7.936, 9.626, 12.1], [5.989, 0.748, 12.092], [1.116, 0.447, 8.283], [6.698, 0.42, 15.701], [8.209, 4.13, 6.675], [3.106, 8.949, 5.255], [8.346, 5.2, 13.409], [2.152, 6.411, 12.582], [9.011, 0.931, 10.631], [7.215, 7.23, 11.998], [8.014, 2.541, 6.906], [8.266, 6.064, 8.575], [8.571, 6.356, 12.319], [0.682, 6.831, 7.45], [0.907, 7.991, 6.372], [0.183, 10.007, 12.11], [7.284, 8.58, 11.046], [1.533, 2.036, 8.268], [9.19, 0.149, 12.03], [8.243, 2.182, 8.478], [1.34, 5.008, 9.976], [2.145, 10.183, 7.29], [6.48, 2.259, 6.499], [1.57, 10.03, 11.271], [10.131, 0.107, 7.72], [10.202, 5.732, 6.794], [9.07, 1.104, 13.324], [7.892, 6.78, 6.081], [8.597, 5.654, 7.025], [3.987, 2.076, 7.308], [8.492, 9.428, 5.843], [9.123, 5.913, 10.852], [0.7, 6.056, 13.064], [3.468, 6.464, 10.286], [9.805, 3.356, 10.302], [5.31, 1.259, 6.94], [0.48, 10.253, 5.284], [3.635, 1.85, 9.828], [3.064, 2.584, 8.506], [1.199, 10.49, 9.788], [3.971, 8.085, 12.862], [2.675, 5.5, 9.141], [3.081, 7.386, 11.671], [7.578, 6.841, 16.512], [9.189, 8.354, 19.223], [2.497, 10.134, 14.766], [1.919, 9.23, 21.931], [1.72, 8.465, 19.35], [8.79, 1.293, 19.586], [2.338, 3.547, 13.783], [8.917, 9.23, 21.93], [5.439, 6.296, 19.622], [2.068, 1.139, 19.627], [3.669, 8.904, 23.744], [3.565, 5.366, 20.075], [1.51, 2.912, 18.81], [0.4, 8.933, 16.173], [1.914, 1.258, 21.73], [8.429, 1.954, 14.929], [0.132, 5.597, 20.025], [8.823, 10.48, 18.134], [5.418, 3.979, 21.93], [2.684, 5.508, 17.688], [8.919, 3.982, 21.933], [3.495, 3.681, 18.234], [3.77, 2.46, 19.819], [3.668, 1.211, 23.684], [0.167, 6.464, 23.694], [3.67, 10.343, 22.213], [5.387, 4.689, 18.247], [7.168, 6.462, 23.689], [1.919, 3.982, 21.928], [0.524, 6.98, 17.695], [9.58, 3.624, 15.589], [3.687, 10.465, 20.034], [5.315, 1.07, 19.457], [0.171, 3.652, 23.743], [6.974, 2.387, 19.445], [5.418, 7.758, 23.32], [0.167, 10.345, 22.214], [4.208, 6.519, 16.534], [7.167, 3.652, 23.745], [9.268, 2.888, 18.345], [0.167, 8.906, 23.743], [8.916, 1.258, 21.733], [7.191, 10.465, 20.124], [0.377, 2.593, 17.06], [7.386, 8.469, 16.89], [2.283, 3.01, 16.488], [7.265, 3.875, 18.154], [8.818, 6.477, 19.642], [8.917, 7.758, 23.32], [8.919, 6.51, 21.736], [3.669, 6.462, 23.692], [5.417, 2.507, 23.319], [5.416, 1.257, 21.733], [0.168, 1.212, 23.686], [0.242, 9.15, 18.249], [7.166, 8.904, 23.744], [4.42, 1.998, 14.859], [5.416, 6.505, 21.736], [0.176, 0.318, 20.03], [8.918, 2.507, 23.319], [1.917, 7.759, 23.324], [7.26, 5.13, 20.081], [6.918, 7.676, 19.569], [0.168, 5.097, 22.221], [5.419, 9.229, 21.928], [3.669, 5.096, 22.218], [7.169, 1.211, 23.69], [1.85, 6.499, 19.336], [7.168, 5.094, 22.218], [1.917, 6.51, 21.739], [1.918, 2.507, 23.316], [7.169, 10.345, 22.216], [3.668, 3.653, 23.744], [7.221, 2.856, 10.908], [8.047, 5.84, 17.787], [6.109, 2.302, 12.228], [4.805, 2.027, 17.616], [1.346, 0.505, 17.628], [5.93, 10.039, 18.028], [3.539, 8.782, 14.472], [7.532, 9.204, 18.81], [3.298, 3.31, 15.019], [9.359, 5.215, 14.833], [7.082, 2.907, 16.417], [4.964, 8.819, 15.662], [5.664, 1.885, 16.058], [4.14, 4.681, 15.634], [1.171, 10.466, 15.771], [0.588, 5.902, 14.735], [8.855, 6.699, 15.594], [0.962, 7.227, 15.988], [6.161, 6.343, 16.023], [2.714, 7.456, 15.51], [4.459, 7.362, 18.309], [9.98, 7.125, 12.82]]}, "structure_after_r2SCAN": {"cell_angstrom": [10.5, 10.5, 29.0], "elements": "Si O O O O Si Si O O O Si O Si O O Si Si O Si Si O O O O O O O Si O O Si O O O O O O O Si O Si Si O O Si O Si O O O O Si O O O O Si O O O Si O O Si O O Si O O Si Si Si O O O O Hf O O Hf Hf O O O O O Hf O O O O O Hf O O O Hf O O O O O O Hf O O Hf Hf Hf O O O O O Hf O O Hf Hf Hf O O Hf O O Hf O O O O Hf Hf O O Hf O Hf O Hf Hf O Hf Hf O O O V O O O Al Al V Al O O Al O Al O O Al O O O O", "tags": "1111101001001000110101010100110100111100100110101001001000011110010110111121112112111211121211222122111121221212211111122222212121221122221222221111111111111111111111", "positions_angstrom": [[0.595, 3.894, 10.878], [4.261, 2.723, 12.099], [2.09, 8.48, 11.089], [9.915, 0.671, 15.799], [6.666, 2.191, 13.706], [1.683, 9.349, 5.978], [9.14, 6.923, 9.586], [3.358, 4.165, 8.574], [4.925, 0.256, 5.736], [8.487, 8.311, 10.042], [9.61, 0.079, 6.162], [5.833, 0.377, 8.202], [3.046, 1.929, 11.324], [0.012, 7.313, 8.854], [5.95, 8.423, 5.406], [5.747, 9.278, 8.472], [8.494, 2.329, 10.053], [1.668, 2.734, 11.133], [7.364, 8.308, 6.25], [5.796, 8.983, 16.426], [2.105, 6.207, 7.821], [0.208, 4.457, 12.356], [8.967, 1.576, 5.984], [2.621, 0.467, 11.908], [4.511, 8.769, 7.527], [5.92, 8.882, 10.079], [7.072, 8.589, 7.834], [4.584, 9.181, 5.933], [7.838, 9.581, 12.104], [5.792, 0.638, 11.723], [1.116, 0.447, 8.283], [6.35, -0.174, 15.656], [8.209, 4.13, 6.675], [3.106, 8.949, 5.255], [8.153, 4.927, 13.191], [1.907, 6.335, 12.591], [8.95, 0.881, 10.598], [7.117, 7.15, 11.947], [8.014, 2.541, 6.906], [8.266, 6.064, 8.575], [8.425, 6.215, 12.269], [0.682, 6.831, 7.45], [0.907, 7.991, 6.372], [0.095, 9.889, 12.045], [7.224, 8.522, 11.034], [1.533, 2.036, 8.268], [9.125, 0.07, 11.973], [8.243, 2.182, 8.478], [1.301, 4.992, 9.93], [2.145, 10.183, 7.29], [6.48, 2.259, 6.499], [1.511, 9.961, 11.256], [10.131, 0.107, 7.72], [10.202, 5.732, 6.794], [9.038, 1.03, 13.264], [7.892, 6.78, 6.081], [8.597, 5.654, 7.025], [3.987, 2.076, 7.308], [8.492, 9.428, 5.843], [9.121, 5.907, 10.835], [0.488, 5.861, 13.072], [3.416, 6.39, 10.349], [9.748, 3.322, 10.226], [5.31, 1.259, 6.94], [0.48, 10.253, 5.284], [3.633, 1.805, 9.813], [3.064, 2.584, 8.506], [1.198, 10.449, 9.773], [3.813, 7.842, 12.939], [2.675, 5.5, 9.141], [2.927, 7.259, 11.708], [7.152, 6.223, 16.446], [8.737, 7.722, 19.183], [2.108, 9.668, 14.831], [1.422, 8.588, 21.866], [1.25, 7.8, 19.361], [8.32, 0.664, 19.518], [2.01, 2.946, 13.703], [8.42, 8.588, 21.865], [4.958, 5.679, 19.559], [1.611, 0.597, 19.57], [3.172, 8.261, 23.679], [3.093, 4.761, 20.013], [1.074, 2.398, 18.732], [0.024, 8.408, 16.189], [1.418, 0.615, 21.665], [8.125, 1.512, 14.875], [-0.365, 4.948, 19.958], [8.356, 9.852, 18.089], [4.921, 3.336, 21.865], [2.231, 4.898, 17.594], [8.422, 3.339, 21.868], [3.073, 3.071, 18.068], [3.329, 1.856, 19.674], [3.171, 0.568, 23.619], [-0.33, 5.821, 23.63], [3.173, 9.7, 22.148], [4.936, 4.105, 18.173], [6.672, 5.819, 23.624], [1.422, 3.339, 21.863], [0.091, 6.384, 17.642], [9.226, 3.192, 15.51], [3.196, 9.878, 19.966], [4.857, 0.444, 19.37], [-0.326, 3.01, 23.678], [6.506, 1.757, 19.386], [4.921, 7.115, 23.255], [-0.33, 9.702, 22.149], [3.792, 5.915, 16.468], [6.67, 3.01, 23.68], [8.806, 2.285, 18.299], [-0.33, 8.263, 23.678], [8.419, 0.616, 21.668], [6.726, 9.834, 20.072], [-0.066, 2.162, 17.019], [6.968, 7.842, 16.872], [1.878, 2.28, 16.381], [6.798, 3.253, 18.109], [8.335, 5.855, 19.586], [8.42, 7.116, 23.256], [8.422, 5.867, 21.671], [3.173, 5.819, 23.627], [4.921, 1.864, 23.254], [4.919, 0.614, 21.668], [-0.329, 0.569, 23.621], [-0.191, 8.557, 18.265], [6.669, 8.261, 23.679], [4.119, 1.403, 14.727], [4.919, 5.862, 21.671], [-0.296, -0.307, 19.971], [8.421, 1.864, 23.254], [1.42, 7.116, 23.259], [6.778, 4.498, 20.014], [6.458, 7.046, 19.525], [-0.328, 4.454, 22.156], [4.922, 8.586, 21.863], [3.172, 4.453, 22.154], [6.672, 0.568, 23.626], [1.364, 5.844, 19.278], [6.672, 4.451, 22.153], [1.42, 5.867, 21.674], [1.421, 1.864, 23.251], [6.672, 9.702, 22.152], [3.171, 3.01, 23.679], [7.162, 2.815, 10.89], [7.599, 5.214, 17.717], [5.976, 2.152, 12.079], [4.433, 1.422, 17.508], [0.96, -0.107, 17.67], [5.521, 9.441, 17.977], [3.19, 8.354, 14.532], [7.09, 8.57, 18.77], [2.934, 2.638, 14.949], [9.051, 4.772, 14.68], [6.697, 2.342, 16.34], [4.588, 8.266, 15.664], [5.316, 1.28, 15.976], [3.717, 3.982, 15.711], [0.782, 9.962, 15.851], [0.278, 5.48, 14.698], [8.436, 6.139, 15.539], [0.61, 6.731, 15.988], [5.738, 5.738, 15.93], [2.348, 6.962, 15.491], [4.014, 6.748, 18.229], [9.767, 6.95, 12.948]]}, "run_times": ["melt and quench of 2 cells with the learned potential PET-MAD, 64 runs (166 atoms): 2,394 to 5,449 s each on 4 vCPUs (AMD EPYC, Intel Xeon).", "r²SCAN relaxation, 128 runs (166 atoms): 111 to 646 s each on 16 vCPUs (AMD EPYC, Intel Xeon).", "HSE06 single point, 4 runs (166 atoms): 408 to 1,117 s each on 16 vCPUs (AMD EPYC, Intel Xeon)."]}